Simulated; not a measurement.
{"formula": "ScCrRu2C", "space_group": "P4/mmm", "property": "Bader charges", "method": {"name": "r²SCAN, with Bader's analysis of the density", "program": "our DFT code", "known_error": "In our tests on over 100 crystals, our DFT code's and VASP's mean charges of an element differed by 0.01 e in the median, and by about 0.3 e at most, in perchlorates, where our DFT code's match a calculation with all the electrons."}, "notes": ["A Bader charge is not an oxidation state: in a salt it's usually smaller, and in an alloy it also counts how the atoms share the space.", "Our own script averages the atoms' charges, and gives any maximum of the density on a bond between two like atoms of a non-metal or metalloid to those atoms.", "Electrons between the atoms, as in an electride, count as an atom's unless the density has a maximum there.", "The remaining notes are on the crystal's structure and ground state.", "r²SCAN puts the magnetic metals Cr, Fe and Co too low in energy beside many of their compounds, so one that has been made can seem unstable, most of all where that element is among its competing phases.", "r²SCAN can give a metal moments that are too large, or that the real one lacks, and can choose the wrong order."], "values": {"mean_charges_e": {"Sc": 1.56, "Cr": 0.73, "Ru": -0.49, "C": -1.32}, "mean_basin_volumes_Å3": {"Sc": 10.2, "Cr": 11.7, "Ru": 18.1, "C": 8.6}}, "structure": {"cell": {"a": 4.107, "c": 3.957}, "sites": [["Sc", "1a", 0, 0, 0], ["Cr", "1c", 0.5, 0.5, 0], ["Ru", "2e", 0, 0.5, 0.5], ["C", "1d", 0.5, 0.5, 0.5]], "relaxed_in": "r²SCAN", "starting_structure": "a calculated one from the Alexandria database"}, "ground_state": {"method": "r²SCAN", "program": "our DFT code", "energy_above_hull_meV_per_atom": 26, "magnetic_order": "antiferromagnetic"}, "run_times": {"this_property": ["Our DFT code, r²SCAN single point with Bader charges (10 atoms, 9×9×9 k-mesh, spin-polarised): 24 s on 16 vCPUs (AMD EPYC)."]}}